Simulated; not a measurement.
{"formula": "Tl2CrO4", "space_group": "Pnma", "property": "relaxed structure and formation energy", "method": {"name": "r²SCAN", "program": "our DFT code", "known_error": "On oxides and halides in our tests, it missed measured formation enthalpies by 0.07 eV per atom and volumes by 1% on average. Its competing phases and elements may have used any of our builds. Put on one zero, their energies agreed within 0.13 meV per atom in nine of ten, but about one magnetic run in fifty ended in another state."}, "notes": ["The values with spin–orbit coupling rest on a further run, with no atom moved. All the others leave it out. In our tests on six compounds, our DFT code and VASP differed by 0.01 eV per atom on average in the coupling's effect on the formation energy.", "The hull is built from a list of measured and predicted phases of these elements, in the same method. Most of those were relaxed by a learned potential and then loosely by DFT, which in a few left the potential's cell as it was.", "In our tests the cohesive energies of 22 transition metals missed by 0.4 eV per atom on average, and a compound carries its elements' errors in proportion.", "Without spin–orbit coupling, which lowers free atoms of Tl, Pb, Bi and Po, the cohesive energy is too high.", "A label such as Tl1 counts that element's sites, in the structure's order.", "The formation energy is relative to hcp Tl, antiferromagnetic bcc Cr and O₂ molecules.", "In a chromate or an alkali metal's vanadate, the gap in r²SCAN can be too wide, as four were by 15 to 23% in our tests."], "values": {"formation_energy_eV_per_atom": -1.541, "energy_above_hull_meV_per_atom": 0, "cohesive_energy_eV_per_atom": 4.26, "band_gap_eV": 2.5, "gap_is_direct": false, "least_direct_gap_eV": 2.71, "density_g_per_cm3": 6.93, "volume_Å3_per_atom": 17.96, "magnetic_order": "none", "formation_energy_with_spin_orbit_eV_per_atom": -1.488, "band_gap_with_spin_orbit_eV": 2.46, "least_direct_gap_with_spin_orbit_eV": 2.68, "dimensions_of_bonding": 3, "is_polar": false, "nearest_neighbours_Å": {"Cr–O": 1.64, "Tl–O": 2.63}, "neighbours": {"Tl1": "6 O at 2.67 to 2.94 Å [3 more O at 3.21 to 3.23 Å]", "Tl2": "5 O (1 at 2.63, 2 at 2.83 and 2 at 2.96 Å) [4 more O at 3.42 to 3.48 Å]", "Cr": "4 O (1 at 1.64 and 3 at 1.65 Å) [CrO₄ tetrahedron]", "O1": "1 Cr at 1.65 Å and 4 Tl (1 at 2.67, 1 at 2.94 and 2 at 2.96 Å)", "O2": "1 Cr at 1.64 Å and 1 Tl at 2.63 Å (Cr–O–Tl 174°)", "O3": "1 Cr at 1.65 Å and 3 Tl (1 at 2.82, 1 at 2.83 and 1 at 2.85 Å)"}, "shortest_distances_of_other_pairs_Å": {"Tl–Cr": 3.46, "Tl–Tl": 3.97}, "lowest_mixture_of_other_formulas": [{"formula": "Tl2Cr2O7", "space_group": "P-1", "share_of_atoms": 0.471, "formation_energy_eV_per_atom": -1.629, "structure_is_from": "the Materials Project"}, {"formula": "Tl3CrO4", "space_group": "Imm2", "share_of_atoms": 0.457, "formation_energy_eV_per_atom": -1.35, "structure_is_by_analogy": true}, {"formula": "Tl2O3", "space_group": "Ia-3", "share_of_atoms": 0.071, "formation_energy_eV_per_atom": -0.783, "structure_is_from": "the Materials Project"}], "energy_above_that_mixture_meV_per_atom": -100}, "measured": ["Measured at an unlisted temperature: a = 7.910 Å, b = 5.910 Å and c = 10.727 Å (Carter and Margulis, Journal of Solid State Chemistry 5, 75, 1972; COD 1525744). The relaxed volume is 0.3% larger. In the measured cell, the relaxed fractional coordinates put every atom within 0.13 Å of its measured place.", "Measured: density 6.94 g/cm³.", "Measured: density 6.91 g/cm³.", "Measured: formation enthalpy -225.8 kcal/mol (298 K).", "Measured: volume 17.91 Å³/atom (diffraction).", "Measured: volume 17.92 Å³/atom (diffraction)."], "structure": {"cell": {"a": 7.933, "b": 5.864, "c": 10.812}, "sites": [["Tl", "4c", 0.0071, 0.25, 0.211], ["Tl", "4c", 0.3226, 0.25, 0.9244], ["Cr", "4c", 0.2846, 0.25, 0.5757], ["O", "4c", 0.2289, 0.25, 0.4283], ["O", "4c", 0.491, 0.25, 0.5861], ["O", "8d", 0.2086, 0.018, 0.6407]], "relaxed_in": "r²SCAN", "before_relaxation": {"source": "a measured one from the Crystallography Open Database", "space_group": "Pnma", "cell": {"a": 7.91, "b": 5.91, "c": 10.727}, "sites": [["Tl", "4c", 0.0098, 0.25, 0.205], ["Tl", "4c", 0.3277, 0.25, 0.916], ["Cr", "4c", 0.276, 0.25, 0.575], ["O", "4c", 0.215, 0.25, 0.423], ["O", "4c", 0.486, 0.25, 0.582], ["O", "8d", 0.206, 0.019, 0.65]]}}, "notes_on_the_results": {"notes": ["DFT reaches this structure both by itself and after a learned potential has taken the relaxation's first steps. No distortion of lower symmetry was looked for, except any that an order of spins or orbitals brings, so the crystal may be unstable against one.", "Through its 6 O, Tl1 shares faces with 2 Tl, edges with 2 Tl, and corners with 4 Tl (Tl–O–Tl 85 to 96°) and 6 Cr. Through its 5 O, Tl2 shares edges with 2 Tl and 2 Cr, and corners with 6 Tl (Tl–O–Tl 85 to 164°) and 1 Cr. Through its 4 O, Cr shares edges with 2 Tl, and corners with 7 Tl.", "Another structure of this formula, a measured one (COD 2017648) in space group C2/m, lies 2 meV per atom below the crystal, which counts as a tie, and has nearly the same volume.", "The relaxed crystal is itself among the listed phases, one from the Materials Project, and the Materials Project or the COD lists a sample in its space group.", "No moments survive from a start with parallel spins.", "The band gap is indirect, from the zone-boundary point k = (0, 0.5, 0) to the zone-boundary point k = (0.5, 0, 0). The least direct gap lies at the zone-boundary point k = (0, 0.5, 0.5). Here k is in the reciprocal axes of the conventional cell."]}, "run_times": {"relaxation_and_ground_state": ["The learned potential PET-OMat, first guess at the structure, which DFT may not use (28 atoms): 14 s on 4 vCPUs (Intel Xeon).", "Our DFT code, r²SCAN single point, 3 runs (28 atoms): from 12 s (12 k-points) to 35 s (24 k-points, spin-polarised) on 4 vCPUs (AMD EPYC), summing to 77 s.", "Our DFT code, r²SCAN relaxation, 2 runs (28 atoms): 13 s (80 k-points, 2 steps) and 24 s (16 k-points, 11 steps) on 16 vCPUs (AMD EPYC).", "Our DFT code, r²SCAN relaxation, 2 runs (28 atoms, 12 k-points, 5 steps): 21 to 24 s each on 4 vCPUs (AMD EPYC).", "Our DFT code, r²SCAN single point with band energies, 3 runs (28 atoms, 24 k-points): from 9 s (bands at 14 k-points) to 16 s (bands at 59 k-points) on 16 vCPUs (AMD EPYC), summing to 37 s.", "Our DFT code, r²SCAN+SOC single point with band energies (28 atoms, 12 k-points, bands at 14 k-points): 18 s on 16 vCPUs (AMD EPYC).", "Together these used 34 vCPU-minutes."]}}